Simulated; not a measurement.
{"formula": "Sc2CrZnC", "space_group": "P4/mmm", "property": "magnetocrystalline anisotropy and orbital moments", "method": {"name": "r²SCAN with spin–orbit coupling, in the projected form, by second variation, summed by tetrahedra", "program": "dft", "known_error": "On 20 ferromagnetic metals in our tests, given their measured structures and orders, it had the measured easy direction for 16 and the anisotropy constant within a factor of two for 10, but another order can reverse its sign. r²SCAN has no unique form for spins that can tilt. On 60 random magnets with small cells, in the DFT code but with smearing, older PAW data and coarser k-meshes, the spin–orbit part in its multicollinear form, which we trust less, differed from the projected form's by a median of 21%, and had the other sign for 6. In the projected form, second variation came within 10% of self-consistent runs for 56 of the 58 of those that had both."}, "notes": ["The anisotropy is for 0 K, and includes the dipolar energy. We haven't tested the orbital moments against measurements.", "The remaining notes are on the crystal's structure and ground state.", "r²SCAN puts the magnetic metals Cr, Fe and Co too low in energy beside many of their compounds, so one that has been made can seem unstable, most of all where that element is among its competing phases.", "r²SCAN can give a metal moments that are too large, or that the real one lacks, and can choose the wrong order."], "values": {"anisotropy_constant_MJ_per_m3": -0.34, "anisotropy_energy_meV_per_magnetic_atom": -0.17, "easy_plane_at_right_angles_to": "c", "direction_is_clear_of_the_k_point_error": true, "field_that_turns_it_out_of_the_plane_T": 2.6, "spin_magnetisation_T": 0.33, "orbital_moments_μB": {"spins along c": {"Cr": -0.009, "Zn": -0.002}, "spins along a": {"Cr": -0.017, "Zn": -0.001}}}, "structure": {"cell": {"a": 4.556, "c": 3.87}, "sites": [["Sc", "2e", 0, 0.5, 0.5], ["Cr", "1a", 0, 0, 0], ["Zn", "1c", 0.5, 0.5, 0], ["C", "1b", 0, 0, 0.5]], "relaxed_in": "r²SCAN", "starting_structure": "a calculated one from the Alexandria database"}, "ground_state": {"method": "r²SCAN", "program": "dft", "energy_above_hull_meV_per_atom": 66, "magnetic_order": "ferromagnetic"}, "notes_on_the_results": {"notes": ["Spin–orbit coupling is added to the collinear state by second variation. In r²SCAN the spin moments within atomic spheres are Sc −0.06, Cr 2.19, Zn −0.13, C −0.18 μB.", "The spins lie in the plane at right angles to c. Along c they cost 0.171 meV per magnetic atom more, so K = −0.342 MJ/m³, to within about 0.003 from the k-points and how they are summed.", "In meV per magnetic atom, the energy along a less that along c is made of −0.172 from spin–orbit coupling in second variation with smearing, +0.000 from removing the smearing and +0.001 from the dipolar fields between the atoms (without a sample's shape). Half the change in each element's spin–orbit energy is Sc +0.002, Cr −0.170, Zn −0.006, C +0.001. That splits what two elements cause together equally between them, and would add up to the first part if second order were exact.", "Orbital moments are means over a site's atoms, projected on orthogonalised (Löwdin) atomic orbitals, in second variation, and positive where parallel to the atom's spin.", "As a magnet it has no easy axis, and so no magnetic hardness.", "The dipolar part is summed over the spin density of the run without spin–orbit coupling. It leaves out each atom's field on itself, taking an atom to be all the points that lie nearest to it. With touching spheres as the atoms, it would be −0.026 meV per magnetic atom, in place of +0.001.", "In its projected form, r²SCAN sees the spin density only along the direction that is being tested, so a tilt of the spins away from that direction has no exchange field.", "The finest k-mesh has 4,000 points. The directions' energies are summed on it by tetrahedra, which have no smearing but converge more slowly with the k-mesh. The density, the spin and orbital moments and the elements' shares have a Gaussian smearing of 0.1 eV. The PAW data and the cutoff, of 528 eV, are the defaults of the DFT code."]}, "run_times": {"this_property": ["r²SCAN single point (5 atoms, 500 k-points, spin-polarised): 17 s on 4 vCPUs (Intel Xeon).", "NumPy and SciPy, dipolar sum over the spin density: 3 s on 4 vCPUs (Intel Xeon).", "r²SCAN single point with force-theorem magnetic anisotropy, continued from the converged state (5 atoms, 500 k-points, 4,000-point k-mesh for the non-self-consistent bands, spin-polarised): 95 s on 4 vCPUs (Intel Xeon).", "Together these used 7.7 vCPU-minutes."]}}